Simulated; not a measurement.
{"formula": "Zn2PN3", "space_group": "Cmc2_1", "property": "the gap and the moments in HISS, a hybrid with two range separations", "method": {"name": "a middle-range hybrid, starting from the crystal as relaxed in r²SCAN", "program": "dft", "run_in": "HISS", "in_general": "HISS has exact exchange only at middle range (Lucero et al., 2012). Spin–orbit coupling and zero-point motion are left out. Allowing for those, in our tests it usually beat HSE06 in main-group semiconductors above 1.5 eV (tetrahedral ones mostly within 0.3), copper and silver halides, and wide-gap ionic crystals, though there it stays too narrow. Narrower gaps were too wide, and transition-metal oxides' by up to 3 eV. The DFT code gives the levels and the moments, and our own scripts find the band edges among them.", "caveats": ["The authors of HISS fitted its three parameters partly to the band gaps of a small set of solids, and this crystal may have been among them."]}, "notes": ["The DFT code calculated the crystal as relaxed in r²SCAN, with no atom moved, in HISS, which has exact exchange only at middle range, on PBE: at most 36%, where two electrons are 0.8 Å apart, and none where they meet or are far apart."], "structure": {"cell": {"a": 9.329, "b": 5.448, "c": 4.931}, "sites": [["Zn", "8b", 0.165, 0.1593, 0], ["P", "4a", 0, 0.3401, 0.4871], ["N", "4a", 0, 0.3811, 0.8335], ["N", "8b", 0.1445, 0.1958, 0.4043]], "relaxed_in": "r²SCAN", "starting_structure": "a calculated one from the Materials Project"}, "values": {"band_gap_by_HISS_in_eV": 5.08, "excess_of_the_least_direct_gap_over_the_band_gap_by_HISS_in_eV": 0.81}, "notes_on_the_results": {"notes": ["Band gap (HISS): 5.08 eV, indirect, from a point near k = (0, 0.67, 0) to Γ. The least direct gap is 5.88 eV, at Γ. r²SCAN's own gap is 3.12 eV, and its least direct gap is 3.85 eV. Here k is in the reciprocal axes of the conventional cell."]}, "run_times": {"this_calculation": ["HISS single point (12 atoms, 48 k-points): 12 s on 16 vCPUs (AMD EPYC)."]}}